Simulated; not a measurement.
{"formula": "CaZn5", "space_group": "Cmcm", "property": "optical response and colour of a metal", "method": {"name": "r²SCAN", "program": "dft", "known_error": "In our tests on 21 metals, its reflectance near 633 nm missed the measured one by 4 percentage points in the median, but by 19 to 28 in copper, TiN and AuAl₂, and in an earlier test by 38 in VN."}, "notes": ["The spectrum is that of independent particles, without local fields or spin–orbit coupling. The free electrons' damping isn't calculated, but taken as 0.1 eV. The transitions between bands are smeared by 0.1 eV, and their lifetimes, which would smooth peaks and dips, are left out.", "A reflectance is a flat surface's at normal incidence, and the colour is that of its mirror reflection in daylight. They and ε are means over polarisations. The film is free-standing and has that mean ε, and the sunlight is AM1.5G. The sphere is far smaller than the wavelength, and a value for a range is a mean over photon energy. The dip is the lowest clear local minimum from 390 to 750 nm, and its place is only rough.", "The lowest plasmon is taken as the first energy at which ε₁ rises through zero with an ε₂ under 2, or under 5 if that zero is sharp. The strongest peak of energy loss can lie far higher. Over 8 eV ε₁ often grazes zero, so the plasmon can be many eV wide, and another zero could have counted. Its energy hasn't been tested against measurement."], "caution": "The crystal's structure or ground state is in some doubt; see the notes after the results.", "values": {"unscreened_plasma_energy_of_free_electrons_eV": 4.73, "least_unscreened_plasma_energy_over_polarisations_eV": 4.35, "polarisation_of_plasmon_and_onset": "along b", "lowest_plasmon_eV": 11.33, "interband_onset_eV": null, "reflectance_percent": {"450 nm": 63, "550 nm": 63, "633 nm": 60, "650 nm": 58}, "permittivity_at_633_nm": {"ε1": -1.2, "ε2": 28}, "dip_in_reflectance": {"wavelength_nm": 690, "reflectance_percent": 57}, "interband_ε2": {"0.5 eV": 84, "0.75 eV": 48, "1 eV": 29, "1.25 eV": 24, "1.5 eV": 25, "2 eV": 28, "3 eV": 16, "5 eV": 4.4}, "plasmonic_quality_−ε1/ε2_at_633_nm": 0.04, "colour_CIELAB": {"L*": 83, "a*": -1, "b*": -1, "C*": 2}, "sunlight_absorbed_by_an_opaque_piece_percent": 35, "daylight_through_a_10_nm_film_percent": 16, "width_of_hyperbolic_range_eV": 0.0, "absorption_of_a_small_sphere_in_water_um2_per_um3": {"400 to 700 nm": 12, "700 to 1350 nm": 5.2}, "mean_interband_ε2_from_800_to_2500_nm": 38}, "structure": {"cell": {"a": 9.964, "b": 8.39, "c": 5.093}, "sites": [["Ca", "4c", 0, 0.181, 0.25], ["Zn", "4c", 0, 0.5663, 0.25], ["Zn", "8e", 0.2795, 0, 0], ["Zn", "8g", 0.1836, 0.7699, 0.25]], "relaxed_in": "r²SCAN", "starting_structure": "a calculated one from the Alexandria database"}, "ground_state": {"method": "r²SCAN", "program": "dft", "energy_above_hull_meV_per_atom": 18, "magnetic_order": "none"}, "notes_on_the_results": {"notes": ["The free electrons' plasma energy is 4.73 eV (4.3 along a, 4.9 along b and 4.9 along c). The plasmon is given for light polarised along b, where the crystal conducts best. That polarisation's ε₁ first rises through zero at 1.73 eV, but with an ε₂ of 22 that is too damped to count as a plasmon. The lowest zero that is sharp, or has little loss, is the plasmon at 11.33 eV.", "For light polarised along b, the ε₂ of the transitions between bands is already over 1 at 0.3 eV, the lowest energy that is looked at, so no onset is given. A clear window, in which it stays under 1 just above the plasmon, is looked for only where the plasmon lies under 5 eV.", "At 633 nm, by axis, ε is 3.8 + 25i along a, −0.20 + 27i along b and −7.2 + 32i along c. Depending on the polarisation, it reflects 55% along a, 59% along b and 65% along c, a contrast of 10 points.", "The absorption of a small sphere of it in water has no strong, clear peak between 0.5 and 5 eV, but rises to 109 μm² per μm³ by 5 eV. The sphere's plasmon needs ε₁ near −3.5 and a small ε₂.", "From 1.20 eV to 2.08 eV, ε₁ is negative for one polarisation and positive for another. But to count as hyperbolic it has to be larger in size than ε₂ in both, and no such range is 0.05 eV wide. Within that stretch it comes nearest at 1.92 eV, where ε is 3.8 + 23i along a, 0.86 + 27i along b and −6.1 + 33i along c.", "The remaining notes are on the crystal's structure and ground state.", "The crystal lies 18 meV per atom above another structure of this formula, one from the Materials Project in space group P6/mmm."]}, "run_times": {"this_property": ["r²SCAN single point with independent-particle optics (12 atoms, 288 k-points, 144-point k-mesh for the optics, 145 bands, k·p interpolation between the k-points): 83 s on 4 vCPUs (Intel Xeon)."]}}